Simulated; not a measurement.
{"formula": "Mg6Zn2Al", "space_group": "Immm", "property": "optical response and colour of a metal", "method": {"name": "r²SCAN", "program": "dft", "known_error": "In our tests on 21 metals, its reflectance near 633 nm missed the measured one by 4 percentage points in the median, but by 19 to 28 in copper, TiN and AuAl₂, and in an earlier test by 38 in VN."}, "notes": ["The spectrum is that of independent particles, without local fields or spin–orbit coupling. The free electrons' damping isn't calculated, but taken as 0.1 eV. The transitions between bands are smeared by 0.1 eV, and their lifetimes, which would smooth peaks and dips, are left out.", "A reflectance is a flat surface's at normal incidence, and the colour is that of its mirror reflection in daylight. They and ε are means over polarisations. The film is free-standing and has that mean ε, and the sunlight is AM1.5G. The sphere is far smaller than the wavelength, and a value for a range is a mean over photon energy.", "The lowest plasmon is taken as the first energy at which ε₁ rises through zero with an ε₂ under 2, or under 5 if that zero is sharp. The strongest peak of energy loss can lie far higher. Over 8 eV ε₁ often grazes zero, so the plasmon can be many eV wide, and another zero could have counted. Its energy hasn't been tested against measurement."], "values": {"unscreened_plasma_energy_of_free_electrons_eV": 5.62, "least_unscreened_plasma_energy_over_polarisations_eV": 5.27, "polarisation_of_plasmon_and_onset": "along c", "lowest_plasmon_eV": 11.78, "interband_onset_eV": null, "reflectance_percent": {"450 nm": 86, "550 nm": 85, "633 nm": 85, "650 nm": 85}, "permittivity_at_633_nm": {"ε1": -32, "ε2": 19}, "interband_ε2": {"0.5 eV": 141, "0.75 eV": 99, "1 eV": 73, "1.25 eV": 52, "1.5 eV": 41, "2 eV": 18, "3 eV": 5.2, "5 eV": 1.1}, "plasmonic_quality_−ε1/ε2_at_633_nm": 1.7, "colour_CIELAB": {"L*": 94, "a*": 0, "b*": 0, "C*": 0}, "sunlight_absorbed_by_an_opaque_piece_percent": 16, "daylight_through_a_10_nm_film_percent": 17, "width_of_hyperbolic_range_eV": 0.0, "absorption_of_a_small_sphere_in_water_um2_per_um3": {"400 to 700 nm": 6.2, "700 to 1350 nm": 1.7}, "mean_interband_ε2_from_800_to_2500_nm": 76}, "structure": {"cell": {"a": 8.347, "b": 8.913, "c": 9.698}, "sites": [["Mg", "8l", 0, 0.2096, 0.1718], ["Mg", "8m", 0.304, 0, 0.2516], ["Mg", "8n", 0.3109, 0.2821, 0], ["Zn", "4e", 0.1613, 0, 0], ["Zn", "4i", 0, 0, 0.372], ["Al", "2b", 0, 0.5, 0.5], ["Al", "2d", 0.5, 0, 0.5]], "relaxed_in": "r²SCAN", "starting_structure": "a calculated one from the Alexandria database"}, "ground_state": {"method": "r²SCAN", "program": "dft", "energy_above_hull_meV_per_atom": 33, "magnetic_order": "none"}, "notes_on_the_results": {"notes": ["The free electrons' plasma energy is 5.62 eV (5.7 along a, 5.3 along b and 5.9 along c). The plasmon is given for light polarised along c, where the crystal conducts best. With the transitions between bands, the lowest plasmon lies at 11.78 eV, where that polarisation's ε₁ rises through zero and ε₂, with the free electrons' part, is 0.18.", "For light polarised along c, the ε₂ of the transitions between bands is already over 1 at 0.3 eV, the lowest energy that is looked at, so no onset is given. A clear window, in which it stays under 1 just above the plasmon, is looked for only where the plasmon lies under 5 eV.", "At 633 nm, depending on the polarisation, it reflects 88% along a, 80% along b and 86% along c, a contrast of 8 points.", "The absorption of a small sphere of it in water has no strong, clear peak between 0.5 and 5 eV, but rises to 204 μm² per μm³ by 5 eV. The sphere's plasmon needs ε₁ near −3.5 and a small ε₂."]}, "run_times": {"this_property": ["r²SCAN single point with independent-particle optics (18 atoms, 192 k-points, 48-point k-mesh for the optics, 193 bands, k·p interpolation between the k-points): 43 s on 16 vCPUs (AMD EPYC)."]}}